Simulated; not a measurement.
{"formula": "BaYb2Si3O10", "space_group": "P2_1/m", "property": "orbital make-up of the electronic states", "method": {"name": "r²SCAN, with Löwdin's projections of the states", "program": "our DFT code", "known_error": "In our tests on 61 crystals, our DFT code and VASP agreed within 0.05 eV on a centre and 1 point on a share nine times in ten, but another choice of orbitals often changes a share by 10 to 60% of itself, and typically moves a centre by 0.1 eV, or by 0.3 for an early metal's d and 0.7 for a metal's p."}, "notes": ["Our DFT code projects the states on free atoms' orbitals, made orthogonal by Löwdin's method, and our own script averages over energy, so counts and shares are approximate.", "A shell's centre is the mean energy of the middle 80% of its filled states, over all its element's atoms, and its marks are the means around their 10% and 90% points. Its count includes its share of the bonds, so a formally empty shell has one too.", "What a shell has below the lowest energy that is counted, as in the 2s bands of N, O and F, is left out, so its count can be short.", "Energies are from the valence-band top, and states are counted down to −12 eV, or −17 for Ba 5p. A shell may have gaps between its marks, so its centre is a mean and needn't be a level. Weight in a distant band can pull a mark far out, and the centre too.", "The shares of the highest filled and the lowest empty state are means over any states that are degenerate with them. Those within 0.3 eV can differ, since a flatter band nearby can outweigh that state.", "The rest of the states lies in shells that aren't named, such as most elements' outer s, or in no orbital, as between the atoms. Most metals' empty p shells aren't projected on, so their neighbours' counts and shares take in part of that weight.", "The empty d shell of Ba is projected on for the shares, and not for the counts.", "The d shells of Ba and Yb are wide enough to take in part of the neighbours' states, so their weight in the filled states can be too high.", "These states are calculated without spin–orbit coupling, which would split Ba 5p and Yb 4f.", "The remaining notes are on the crystal's structure and ground state.", "r²SCAN binds trivalent Yb too weakly, by about 0.6 eV for each Yb atom beyond its usual error, and divalent YbCl₂ by 0.4, in our tests against measurement. It also puts Yb's filled 4f levels too high, which narrows the gap of a compound of divalent Yb or closes it.", "Beside the open 4f shell of trivalent Ce, Eu or Yb, the gap in r²SCAN usually opens at the 4f levels, and was 4 to 8 times too narrow in our tests on five oxides.", "With spin–orbit coupling a gap in r²SCAN is usually too narrow, so it needn't be nearer the real one than the gap without.", "r²SCAN can choose the wrong magnetic order, or give one to a crystal that really has none."], "values": {"filled_shells": {"Ba 5p": {"electrons_per_atom": 5.9, "centre_eV": -10.6, "lower_mark_eV": -10.7, "upper_mark_eV": -9.6}, "Yb 5d": {"electrons_per_atom": 1.2, "centre_eV": -3.26, "lower_mark_eV": -5.6, "upper_mark_eV": -1.3}, "Yb 4f": {"electrons_per_atom": 13.0, "centre_eV": -1.29, "lower_mark_eV": -2.4, "upper_mark_eV": -0.3}, "Si 3p": {"electrons_per_atom": 0.9, "centre_eV": -4.41, "lower_mark_eV": -6.8, "upper_mark_eV": -2.2}, "O 2p": {"electrons_per_atom": 5.1, "centre_eV": -2.7, "lower_mark_eV": -5.6, "upper_mark_eV": -0.8}}, "shares_within_0.3_eV_of_the_valence_band_top_percent": {"Yb 4f": 76, "O 2p": 22, "the rest": 1}, "shares_within_0.3_eV_of_the_conduction_band_bottom_percent": {"Yb 4f": 93, "O 2p": 6, "the rest": 1}, "shares_of_the_highest_filled_state_percent": {"Yb 4f": 64, "O 2p": 33, "the rest": 1}, "shares_of_the_lowest_empty_state_percent": {"Yb 4f": 94, "O 2p": 4, "the rest": 1}}, "structure": {"cell": {"a": 5.387, "b": 12.106, "c": 6.797, "beta": 106.64}, "sites": [["Ba", "2e", 0.2392, 0.25, 0.4829], ["Yb", "4f", 0.1557, 0.5998, 0.18], ["Si", "2e", 0.4197, 0.25, 0.0143], ["Si", "4f", 0.3047, 0.5589, 0.7107], ["O", "2e", 0.1248, 0.25, 0.8666], ["O", "2e", 0.6349, 0.25, 0.8908], ["O", "4f", 0.1038, 0.5486, 0.8515], ["O", "4f", 0.1596, 0.6195, 0.4973], ["O", "4f", 0.4379, 0.0574, 0.6909], ["O", "4f", 0.453, 0.1422, 0.1653]], "relaxed_in": "r²SCAN", "starting_structure": "a measured one from the Crystallography Open Database"}, "ground_state": {"method": "r²SCAN", "program": "our DFT code", "energy_above_hull_meV_per_atom": 0, "magnetic_order": "antiferromagnetic"}, "notes_on_the_results": {"notes": ["The highest energy at which Ba 5p holds most of the states is −10.45 eV, and the next band begins 2.25 eV above that."]}, "run_times": {"this_property": ["Our DFT code, r²SCAN single point with density of states, 2 runs (32 atoms, 90 k-points, 495-point k-mesh for the density of states, spin-polarised): 8.6 to 10 min each on 16 vCPUs (AMD EPYC).", "Of these, the runs added for the analysis of the shells (methods run: r²SCAN) used 2.3 vCPU-hours.", "Of these, the runs added for the analysis of the band edges (methods run: r²SCAN) used 2.7 vCPU-hours.", "A calculation may also rest on runs that weren't added for it."]}}